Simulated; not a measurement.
{"formula": "BeO", "space_group": "P6_3mc", "property": "a dopant's or impurity's charge states, levels and formation energy", "of": {"defect": "Ag on Be's site"}, "series": ["Guests on Be's site in BeO (P6_3mc)", "Ag on Be's site in different crystals"], "results": {"r²SCAN": {"method": {"name": "r²SCAN supercell at one k-point, searched from several starting structures in PBEsol, corrected for its size, and set against HSE06's band edges, with the energies of the states that are stable or nearly so from a larger supercell of 224 atoms", "program": "VASP 6.6.1 for the supercells and the alignment of the band edges, and our DFT code for the host's permittivities, gap in HSE06 and competing phases, with our own scripts for the search, the relaxations and the size correction", "known_error": "As it's run here, against 33 measured levels of 4d and 5d metals on a site (21 in Si or Ge), this method was 0.18 eV off on average, or 14% of the gap (35% at worst), and mostly too high, where guessing mid-gap is 26% off. Any that it didn't find in the gap (5) count as at its edge. That passed our mark. As it's run here, 23 levels of single acceptors were 0.20 eV from measured ones on average, or 48% of their mean depth, and mostly too deep. It gave no value for 1 more, which may be the harder ones. The tests of the method as it's run here weren't blind: the calculation, and our rules for which values count, were refined after results on those cases had been seen, though nothing was fitted to them. With earlier builds and no larger supercell, a blind test missed our pass mark on 15 acceptors, whose depths were 0.20 eV from measured ones on average (75% of the mean depth), and mostly too large. Formation energies were checked only for 8 interstitial 3d metals in Si, and were 0.43 eV (16%) from measured ones on average, and mostly too low.", "formation_energies": "They are VASP's, all lowered by 0.09 eV, which is our DFT code's difference from it on single points at a charge of −1, each with its own elements. That is because VASP's PAW files here are lighter."}, "values": {"host_band_gap_in_HSE06_eV": 9.56, "stable_charges": [2, 1, 0, -1, -3], "transition_levels": [{"charges": "+2/+1", "above_valence_band_eV": 0.73, "below_conduction_band_eV": 8.83}, {"charges": "+1/0", "above_valence_band_eV": 1.98, "below_conduction_band_eV": 7.59}, {"charges": "0/-1", "above_valence_band_eV": 3.15, "below_conduction_band_eV": 6.41}, {"charges": "-1/-3", "above_valence_band_eV": 9.08, "below_conduction_band_eV": 0.48}], "formation_energy_with_fermi_level_at_valence_band_top_eV": {"+3": 2.51, "+2": 2.1, "+1": 2.83, "0": 4.81, "-1": 7.96, "-2": 17.22, "-3": 26.12}, "formation_energy_with_fermi_level_in_mid_gap_eV": 3.18, "growth_for_these_energies": {"favours_the_defect": "most", "chemical_potentials_from_elements_at_0_K_eV": {"Ag": 0.0, "Be": -4.85}, "in_equilibrium_with": ["elemental Ag", "O₂ gas at 1000 K and 1 bar"]}, "unpaired_electrons": {"+2": 1, "+1": 0, "0": 1, "-1": 0, "-3": 0}, "capture_of_a_carrier": {"charge_before": 0, "captures": "electron", "zero_phonon_line_eV": 6.41, "relaxation_energy_eV": 1.08, "mean_phonon_energy_meV": 97, "huang_rhys_factor": 11.2, "classical_barrier_to_nonradiative_capture_eV": 6.54, "emission_peak_if_radiative_eV": 5.33, "emission_width_at_300_K_eV": 0.78}}, "bader_charges": {"method": "Bader's partition of r²SCAN's density in our DFT code, on VASP's structures and spins, in units of e. They are usually much smaller than formal charges.", "by_the_cell's_charge": {"+2": {"guest": 1.27, "atom_that_it_replaces": 1.76, "nearest_neighbours": [{"element": "O", "count": 5, "mean_charge": -1.37, "in_the_perfect_crystal": -1.76}]}, "+1": {"guest": 1.15, "atom_that_it_replaces": 1.76, "nearest_neighbours": [{"element": "O", "count": 5, "mean_charge": -1.48, "in_the_perfect_crystal": -1.76}]}, "0": {"guest": 0.91, "atom_that_it_replaces": 1.76, "nearest_neighbours": [{"element": "O", "count": 4, "mean_charge": -1.57, "in_the_perfect_crystal": -1.76}]}, "−1": {"guest": 0.55, "atom_that_it_replaces": 1.76, "nearest_neighbours": [{"element": "O", "count": 4, "mean_charge": -1.67, "in_the_perfect_crystal": -1.76}]}, "−3": {"guest": -0.68, "atom_that_it_replaces": 1.76, "nearest_neighbours": [{"element": "Be", "count": 3, "mean_charge": 1.73, "in_the_perfect_crystal": 1.76}, {"element": "O", "count": 4, "mean_charge": -1.73, "in_the_perfect_crystal": -1.76}]}}}, "second_code": {"method": "Our DFT code repeated the stable states in r²SCAN as single points on VASP's structures and spins, with its own PAW files and its own energies of the elements. It then searched each for a lower electronic state, with the spin free and the atoms held. The structures, the band edges, any change in a larger supercell and any hydrogen-like estimate are taken from the first calculation, so those aren't checked.", "levels_above_valence_band": {"(+2/+1)": {"VASP_eV": 0.73, "dft_eV": 0.73, "difference_as_percent_of_the_gap": 0.0}, "(+1/0)": {"VASP_eV": 1.98, "dft_eV": 1.96, "difference_as_percent_of_the_gap": -0.2}, "(0/−1)": {"VASP_eV": 3.15, "dft_eV": 3.14, "difference_as_percent_of_the_gap": -0.1}, "(−1/−3)": {"VASP_eV": 9.08, "dft_eV": 9.08, "difference_as_percent_of_the_gap": -0.1}}, "formation_energy_from_the_elements_in_mid_gap": {"VASP_eV": 8.12, "dft_eV": 8.03, "difference_as_percent": -1.1}, "search_by_charge": {"+2": "It found no state more than 0.05 eV lower.", "+1": "It found no state more than 0.05 eV lower.", "0": "It found no state more than 0.05 eV lower.", "−1": "It found no state more than 0.05 eV lower.", "−3": "It found no state more than 0.05 eV lower."}}, "g0w0": {"method": "Our DFT code ran G₀W₀ from r²SCAN, without spin–orbit coupling, on the host's own cell, with a k-mesh of 5×5×3, and on the defect's closed shells, with the supercell's 104 sites and one k-point. A closed shell's quasiparticle gives the level with the atoms held, and our own code corrects that for the cell's size, taking its charge as a point. VASP's energy of the relaxation that follows is added where an electron leaves, and subtracted where one arrives. A level that takes several electrons at once is the mean of its steps. These levels weren't converged in the cell's size or checked against measurements, and a d or f level can depend strongly on the functional from which G₀W₀ starts.", "host's_gap_eV": 11.27, "levels": {"(+2/+1)": {"r²SCAN's_level_as_percent_of_HSE06's_gap": 8, "doubt": "Our DFT code warned of this quasiparticle, or it mixes several of r²SCAN's orbitals.", "G₀W₀'s_level_above_its_valence_band_eV": 1.36, "as_percent_of_its_gap": 12, "steps": [{"from_charge": 1, "to_charge": 2, "G₀W₀'s_level_with_the_atoms_held_eV": 0.68, "r²SCAN's_relaxation_energy_eV": 0.66, "change_in_a_larger_supercell_eV": 0.03}]}, "(+1/0)": {"r²SCAN's_level_as_percent_of_HSE06's_gap": 21, "G₀W₀'s_level_above_its_valence_band_eV": 2.4, "as_percent_of_its_gap": 21, "steps": [{"from_charge": 1, "to_charge": 0, "G₀W₀'s_level_with_the_atoms_held_eV": 3.8, "r²SCAN's_relaxation_energy_eV": 1.39, "change_in_a_larger_supercell_eV": -0.01}]}, "(0/−1)": {"r²SCAN's_level_as_percent_of_HSE06's_gap": 33, "G₀W₀'s_level_above_its_valence_band_eV": 3.66, "as_percent_of_its_gap": 33, "steps": [{"from_charge": -1, "to_charge": 0, "G₀W₀'s_level_with_the_atoms_held_eV": 2.7, "r²SCAN's_relaxation_energy_eV": 1.0, "change_in_a_larger_supercell_eV": -0.03}]}, "(−1/−3)": {"r²SCAN's_level_as_percent_of_HSE06's_gap": 95, "G₀W₀'s_level_above_its_valence_band_eV": 10.03, "as_percent_of_its_gap": 89, "steps": [{"from_charge": -1, "to_charge": -2, "G₀W₀'s_level_with_the_atoms_held_eV": 11.44, "r²SCAN's_relaxation_energy_eV": 0.99, "change_in_a_larger_supercell_eV": -0.12}, {"from_charge": -3, "to_charge": -2, "G₀W₀'s_level_with_the_atoms_held_eV": 8.24, "r²SCAN's_relaxation_energy_eV": 1.61, "change_in_a_larger_supercell_eV": -0.12}]}}}}, "HSE06": {"method": {"name": "HSE06 supercell at one k-point, with the atoms relaxed from where r²SCAN left them after a search in PBEsol, and corrected for its size, with r²SCAN's changes of energy in a larger supercell of 224 atoms", "program": "Our DFT code, after the semilocal runs in VASP 6.6.1, with our own scripts for the search, the relaxations and the size correction", "known_error": "As it's run here, against 33 measured levels of 4d and 5d metals on a site (21 in Si or Ge), this method was 0.12 eV off on average, or 10% of the gap (32% at worst), and mostly too high, where guessing mid-gap is 26% off. Any that it didn't find in the gap (6) count as at its edge. That passed our mark. As it's run here, 22 levels of single acceptors were 0.12 eV from measured ones on average, or 29% of their mean depth. It gave no value for 2 more, which may be the harder ones. The tests of the method as it's run here weren't blind: the calculation, and our rules for which values count, were refined after results on those cases had been seen, though nothing was fitted to them."}, "values": {"host_band_gap_eV": 9.56, "stable_charges": [2, 1, 0, -1, -3], "transition_levels": [{"charges": "+2/+1", "above_valence_band_eV": 0.29, "below_conduction_band_eV": 9.28}, {"charges": "+1/0", "above_valence_band_eV": 1.64, "below_conduction_band_eV": 7.92}, {"charges": "0/-1", "above_valence_band_eV": 2.84, "below_conduction_band_eV": 6.73}, {"charges": "-1/-3", "above_valence_band_eV": 8.98, "below_conduction_band_eV": 0.58}], "capture_of_a_carrier": {"charge_before": 0, "captures": "electron", "zero_phonon_line_eV": 6.73, "relaxation_energy_eV": 1.15, "mean_phonon_energy_meV": 99, "huang_rhys_factor": 11.6, "classical_barrier_to_nonradiative_capture_eV": 6.74, "emission_peak_if_radiative_eV": 5.58, "emission_width_at_300_K_eV": 0.81}}}, "DD-RSH-CAM": {"method": {"name": "DD-RSH-CAM supercell at one k-point, with the atoms relaxed from where r²SCAN left them after a search in PBEsol, and corrected for its size, with r²SCAN's changes of energy in a larger supercell of 224 atoms", "program": "Our DFT code, after the semilocal runs in VASP 6.6.1, with our own scripts for the search, the relaxations and the size correction", "known_error": "As it's run here, against 31 measured levels of 4d and 5d metals on a site (21 in Si or Ge), this method was 0.17 eV off on average, or 13% of the gap (32% at worst), and mostly too high, where guessing mid-gap is 25% off. Any that it didn't find in the gap (6) count as at its edge. That passed our mark. It gave no value for 2 more. As it's run here, 20 levels of single acceptors were 0.53 eV from measured ones on average, or 122% of their mean depth, and mostly too deep. We count that as a miss. It gave no value for 4 more, which may be the harder ones. The tests of the method as it's run here weren't blind: the calculation, and our rules for which values count, were refined after results on those cases had been seen, though nothing was fitted to them."}, "values": {"host_band_gap_eV": 11.66, "stable_charges": [3, 2, 1, 0, -1, -3], "transition_levels": [{"charges": "+3/+2", "above_valence_band_eV": 0.5, "below_conduction_band_eV": 11.16}, {"charges": "+2/+1", "above_valence_band_eV": 1.55, "below_conduction_band_eV": 10.11}, {"charges": "+1/0", "above_valence_band_eV": 2.63, "below_conduction_band_eV": 9.04}, {"charges": "0/-1", "above_valence_band_eV": 4.05, "below_conduction_band_eV": 7.61}, {"charges": "-1/-3", "above_valence_band_eV": 10.55, "below_conduction_band_eV": 1.12}], "capture_of_a_carrier": {"charge_before": 0, "captures": "electron", "zero_phonon_line_eV": 7.61, "relaxation_energy_eV": 1.25, "mean_phonon_energy_meV": 101, "huang_rhys_factor": 12.3, "classical_barrier_to_nonradiative_capture_eV": 8.12, "emission_peak_if_radiative_eV": 6.36, "emission_width_at_300_K_eV": 0.85}}}}, "formation_energy_from_the_elements_in_mid_gap": {"about": "The guest comes from its element at 0 K, and any atom that it replaces returns to its own, so no compound limits their chemical potentials. The Fermi level is in the middle of HSE06's gap, and each method has its own lowest charge there. The elements have r²SCAN's structures and magnetic orders in each method, but for weak moments and moves worth under 0.05 eV, and any change that r²SCAN found in a larger supercell is added in each. Unless it's noted otherwise, the r²SCAN and rev-vdW-DF2 values are VASP's, shifted by our DFT code's difference from it on single points in r²SCAN. The HSE06 value comes from the same code and supercells as its levels, with no dispersion forces. The rev-vdW-DF2 value comes from single points in VASP on r²SCAN's structures and spins, at each charge within 0.5 eV of the lowest in r²SCAN. HSE06's and rev-vdW-DF2's formation energies haven't been checked against measurements.", "r²SCAN": {"program": "VASP, shifted towards our DFT code", "charge": -1, "energy_eV": 8.03}, "HSE06": {"program": "our DFT code", "charge": -1, "energy_eV": 7.82, "by_charge_with_fermi_level_at_valence_band_top_eV": {"+2": 7.84, "+1": 8.13, "0": 9.77, "−1": 12.61, "−3": 30.57}}, "rev-vdW-DF2": {"program": "VASP, shifted towards our DFT code", "charge": -1, "energy_eV": 8.01}, "agreement": {"on_the_sign": "they agree", "spread_eV": 0.21, "spread_as_percent_of_the_mean_size": 3}}, "explaining_quantities": {"about": "These are for the first supercell, and the charges that came out stable, except those whose energy is only an estimate. Each functional relaxes from the last one's structure, and stops once it's predicted to gain under 8 meV more (16 in r²SCAN, after its first step), so distances may be a few hundredths of an Å off its own minimum, or still the last one's. One k-point can split bonds that should be equal, by as much as 6% for a soft centre in a narrow gap, and so a splitting of that size doesn't show a real distortion. A guest's move off its site may be false too. Orbitals are Kohn–Sham ones at the supercell's one k-point, which misses the band edges, and count from that functional's own valence-band top with no correction for the cell's charge, so they aren't transition levels. The nearest atoms needn't all be bonded.", "host_band_edges_on_r²SCAN's_structure_with_the_mean_potentials_aligned": {"r²SCAN": {"valence_band_top_eV": 0.0, "conduction_band_bottom_eV": 8.57}, "HSE06": {"valence_band_top_eV": -0.89, "conduction_band_bottom_eV": 8.67}}, "host_static_permittivity_in_r²SCAN_principal_values": [6.7, 6.7, 7.5], "r²SCAN": {"moments_and_shares": "within VASP's atomic spheres", "nearest_atoms_of_the_replaced_atom_Å": {"O": [1.64, 1.64, 1.64, 1.65]}, "by_charge": {"+2": {"nearest_atoms_Å": {"O": [1.96, 1.96, 1.98, 2.03, 2.07]}, "guest_off_its_site_Å": 0.25, "largest_move_of_a_host_atom_Å": 0.47, "the_cell's_moment_μB": 1, "moment_on_the_guest_μB": 0.21, "highest_filled_orbital": {"eV": -0.03, "percent_on_the_guest": 23}, "lowest_empty_orbital": {"eV": 0.6, "percent_on_the_guest": 28}}, "+1": {"nearest_atoms_Å": {"O": [1.97, 2.03, 2.04, 2.04, 2.04]}, "guest_off_its_site_Å": 0.21, "largest_move_of_a_host_atom_Å": 0.47, "the_cell's_moment_μB": 0, "highest_filled_orbital": {"eV": 0.71, "percent_on_the_guest": 31}, "lowest_empty_orbital": {"eV": 1.77, "percent_on_the_guest": 42}}, "0": {"no_atom_moved_in_this_functional": true, "nearest_atoms_Å": {"O": [2.01, 2.04, 2.05, 2.05]}, "guest_off_its_site_Å": 0.1, "largest_move_of_a_host_atom_Å": 0.44, "the_cell's_moment_μB": 1, "moment_on_the_guest_μB": 0.44, "highest_filled_orbital": {"eV": 1.31, "percent_on_the_guest": 43}, "lowest_empty_orbital": {"eV": 1.91, "percent_on_the_guest": 52}}, "-1": {"nearest_atoms_Å": {"O": [2.07, 2.1, 2.11, 2.11]}, "guest_off_its_site_Å": 0.06, "largest_move_of_a_host_atom_Å": 0.48, "the_cell's_moment_μB": 0, "highest_filled_orbital": {"eV": 2.22, "percent_on_the_guest": 62}, "lowest_empty_orbital": {"eV": 8.15, "percent_on_the_guest": 33}}, "-3": {"nearest_atoms_Å": {"O": [2.14, 2.15, 2.34, 2.39], "Be": [2.19, 2.41, 2.5, 2.65]}, "guest_off_its_site_Å": 0.13, "largest_move_of_a_host_atom_Å": 0.82, "the_cell's_moment_μB": 0, "highest_filled_orbital": {"eV": 5.93, "percent_on_the_guest": 36}, "lowest_empty_orbital": {"eV": 9.12, "percent_on_the_guest": 11}}}}, "HSE06": {"moments_and_shares": "Hirshfeld's and Voronoi's, in our DFT code", "nearest_atoms_of_the_replaced_atom_Å": {"O": [1.64, 1.64, 1.64, 1.65]}, "by_charge": {"+2": {"nearest_atoms_Å": {"O": [1.95, 1.95, 1.96, 1.99, 2.07]}, "guest_off_its_site_Å": 0.26, "largest_move_of_a_host_atom_Å": 0.5, "the_cell's_moment_μB": 1, "moment_on_the_guest_μB": 0.2, "highest_filled_orbital": {"eV": -0.06, "percent_on_the_guest": 15}, "lowest_empty_orbital": {"eV": 1.61, "percent_on_the_guest": 23}}, "+1": {"nearest_atoms_Å": {"O": [1.94, 1.99, 2.02, 2.02, 2.02]}, "guest_off_its_site_Å": 0.21, "largest_move_of_a_host_atom_Å": 0.53, "the_cell's_moment_μB": 0, "highest_filled_orbital": {"eV": 0.63, "percent_on_the_guest": 22}, "lowest_empty_orbital": {"eV": 3.08, "percent_on_the_guest": 39}}, "0": {"nearest_atoms_Å": {"O": [2.0, 2.04, 2.04, 2.05]}, "guest_off_its_site_Å": 0.09, "largest_move_of_a_host_atom_Å": 0.43, "the_cell's_moment_μB": 1, "moment_on_the_guest_μB": 0.5, "highest_filled_orbital": {"eV": 1.18, "percent_on_the_guest": 32}, "lowest_empty_orbital": {"eV": 3.17, "percent_on_the_guest": 49}}, "-1": {"nearest_atoms_Å": {"O": [2.06, 2.09, 2.09, 2.1]}, "guest_off_its_site_Å": 0.06, "largest_move_of_a_host_atom_Å": 0.47, "the_cell's_moment_μB": 0, "highest_filled_orbital": {"eV": 2.11, "percent_on_the_guest": 51}, "lowest_empty_orbital": {"eV": 9.33, "percent_on_the_guest": 21}}, "-3": {"nearest_atoms_Å": {"O": [2.11, 2.13, 2.34, 2.41], "Be": [2.2, 2.38, 2.48]}, "guest_off_its_site_Å": 0.13, "largest_move_of_a_host_atom_Å": 0.84, "the_cell's_moment_μB": 0, "highest_filled_orbital": {"eV": 6.21, "percent_on_the_guest": 24}, "lowest_empty_orbital": {"eV": 10.08, "percent_on_the_guest": 6}}}}, "DD-RSH-CAM": {"moments_and_shares": "Hirshfeld's and Voronoi's, in our DFT code", "nearest_atoms_of_the_replaced_atom_Å": {"O": [1.64, 1.64, 1.64, 1.65]}, "by_charge": {"+3": {"nearest_atoms_Å": {"O": [1.99, 2.02, 2.02, 2.03]}, "guest_off_its_site_Å": 0.17, "largest_move_of_a_host_atom_Å": 0.56, "the_cell's_moment_μB": 2, "moment_on_the_guest_μB": 0.02, "highest_filled_orbital": {"eV": -0.38, "percent_on_the_guest": 0}, "lowest_empty_orbital": {"eV": 3.9, "percent_on_the_guest": 15}}, "+2": {"nearest_atoms_Å": {"O": [1.95, 1.97, 2.01, 2.01, 2.06]}, "guest_off_its_site_Å": 0.2, "largest_move_of_a_host_atom_Å": 0.52, "the_cell's_moment_μB": 1, "moment_on_the_guest_μB": 0.09, "highest_filled_orbital": {"eV": -0.03, "percent_on_the_guest": 19}, "lowest_empty_orbital": {"eV": 4.23, "percent_on_the_guest": 19}}, "+1": {"nearest_atoms_Å": {"O": [1.94, 1.94, 2.01, 2.01, 2.01]}, "guest_off_its_site_Å": 0.21, "largest_move_of_a_host_atom_Å": 0.57, "the_cell's_moment_μB": 0, "highest_filled_orbital": {"eV": 0.61, "percent_on_the_guest": 19}, "lowest_empty_orbital": {"eV": 5.35, "percent_on_the_guest": 43}}, "0": {"nearest_atoms_Å": {"O": [1.98, 2.04, 2.04, 2.04]}, "guest_off_its_site_Å": 0.08, "largest_move_of_a_host_atom_Å": 0.42, "the_cell's_moment_μB": 1, "moment_on_the_guest_μB": 0.57, "highest_filled_orbital": {"eV": 1.08, "percent_on_the_guest": 28}, "lowest_empty_orbital": {"eV": 5.68, "percent_on_the_guest": 56}}, "-1": {"nearest_atoms_Å": {"O": [2.07, 2.1, 2.1, 2.1]}, "guest_off_its_site_Å": 0.06, "largest_move_of_a_host_atom_Å": 0.47, "the_cell's_moment_μB": 0, "highest_filled_orbital": {"eV": 2.05, "percent_on_the_guest": 48}, "lowest_empty_orbital": {"eV": 11.6, "percent_on_the_guest": 19}}, "-3": {"nearest_atoms_Å": {"O": [2.1, 2.13, 2.35, 2.41], "Be": [2.21, 2.38, 2.5]}, "guest_off_its_site_Å": 0.11, "largest_move_of_a_host_atom_Å": 0.83, "the_cell's_moment_μB": 0, "highest_filled_orbital": {"eV": 6.93, "percent_on_the_guest": 24}, "lowest_empty_orbital": {"eV": 12.25, "percent_on_the_guest": 6}}}}}, "structure": {"host": {"relaxed_in": "r²SCAN", "relaxed_by": "our DFT code", "cell": {"a": 2.691, "c": 4.371}, "sites": [["Be", "2b", "1/3", "2/3", 0], ["O", "2b", "1/3", "2/3", 0.3777]], "starting_structure": "a measured one from the Crystallography Open Database"}, "defect_in_r²SCAN": {"supercell_vectors_Å": [[6.727, 6.991, 0.0], [-2.691, 9.321, 0.0], [4.036, 2.33, 8.741]], "the_16_nearest_atoms_from_the_guest_by_charge_Å": {"+2": [["O", 1.75, -0.82, -0.35], ["O", -1.75, -0.82, -0.35], ["O", 0.0, 0.09, 1.97], ["O", 0.0, 0.09, -2.03], ["O", 0.01, 2.04, -0.36], ["Be", 1.5, -0.73, -1.99], ["Be", -1.5, -0.73, -1.99], ["Be", 0.0, 1.8, -2.0], ["Be", 1.41, -2.31, 0.26], ["Be", -1.43, -2.31, 0.25], ["Be", -2.85, 0.14, 0.26], ["Be", 2.86, 0.12, 0.26], ["Be", 1.43, 2.52, 0.26], ["Be", 1.4, -0.7, 2.45], ["Be", -1.41, -0.69, 2.45], ["Be", -1.41, 2.55, 0.26]], "+1": [["O", 0.0, -0.01, 1.97], ["O", 0.0, 2.0, -0.38], ["O", 0.0, -0.01, -2.04], ["O", 1.73, -1.01, -0.37], ["O", -1.74, -1.0, -0.37], ["Be", 0.0, 1.71, -1.97], ["Be", -1.48, -0.86, -1.97], ["Be", 1.49, -0.86, -1.97], ["Be", 1.4, 2.43, 0.22], ["Be", -2.8, 0.0, 0.23], ["Be", 1.4, -2.43, 0.23], ["Be", -1.39, 2.44, 0.23], ["Be", -1.42, -2.43, 0.22], ["Be", 2.82, -0.02, 0.22], ["Be", 0.0, 1.61, 2.42], ["Be", -1.4, -0.8, 2.43]], "0": [["O", 0.0, 0.0, 2.01], ["O", -1.71, -0.98, -0.53], ["O", 1.71, -0.98, -0.54], ["O", 0.0, 1.98, -0.54], ["O", 0.0, 0.0, -2.51], ["Be", -1.44, -0.82, -2.11], ["Be", 1.44, -0.83, -2.12], ["Be", 0.0, 1.66, -2.11], ["Be", 1.39, -2.39, 0.09], ["Be", -2.78, 0.0, 0.1], ["Be", 1.38, 2.41, 0.1], ["Be", 2.78, -0.02, 0.1], ["Be", -1.42, -2.39, 0.1], ["Be", -1.37, 2.43, 0.1], ["Be", 1.38, -0.8, 2.33], ["Be", -1.39, -0.79, 2.33]], "-1": [["O", -0.01, 0.0, 2.07], ["O", 1.7, -0.99, -0.75], ["O", -0.02, 1.97, -0.74], ["O", -1.72, -0.98, -0.73], ["Be", 1.35, -0.79, 2.22], ["Be", -0.01, 1.57, 2.22], ["Be", -1.38, -0.78, 2.22], ["Be", 1.34, 2.38, -0.07], ["Be", 1.38, -2.36, -0.08], ["Be", 2.74, -0.04, -0.07], ["O", -0.01, 0.0, -2.75], ["Be", -2.75, -0.02, -0.07], ["Be", -1.36, 2.4, -0.07], ["Be", -1.42, -2.36, -0.07], ["Be", -1.41, -0.81, -2.26], ["Be", -0.01, 1.62, -2.27]], "-3": [["O", -1.81, -0.88, -0.72], ["O", -0.16, 2.01, -0.74], ["Be", 1.14, -0.66, 1.75], ["O", 1.83, -1.07, -1.0], ["O", -0.15, 0.07, 2.39], ["Be", 2.41, 0.04, -0.02], ["Be", 1.22, -2.18, -0.05], ["Be", 1.21, 2.36, -0.04], ["Be", -1.48, -2.26, -0.05], ["O", -0.11, 0.06, -2.76], ["Be", -0.11, 1.63, 2.24], ["Be", -1.49, -0.73, 2.25], ["Be", -1.51, -0.74, -2.24], ["Be", -0.12, 1.68, -2.25], ["Be", 1.31, -0.77, -2.36], ["Be", -1.47, 2.44, -0.04]]}}}, "notes": {"on all the methods": ["Charges from +3 to −3 were calculated, in a supercell of 104 atoms whose images lie 9.7 Å apart. There, at one mean-value k-point, away from Γ, VASP relaxed 87 defect structures with PBEsol, and then, with r²SCAN, the best at each charge that the defect held. A relaxation stops, often at its first step in the second functional, once it is predicted to gain under 4 meV more in the first or 8 meV in the second (16 after its first step), and that gain is counted. One that runs out of steps may have up to 50 meV left. The size correction (after Kumagai and Oba) uses a static permittivity of 6.7 to 7.5 by axis. Of the structures in PBEsol, 48 began from random distortions, at charges of +2, +1, 0, −1, −2 and −3. Where PBEsol left other forms near the best there, the lowest few were relaxed in r²SCAN too. Last, nine in PBEsol began from the best structure of a nearby charge. That stage found no clearly lower state that is counted. Afterwards the best structure was relaxed again in r²SCAN with another net moment: 2 μB at +3. Such starting structures were picked by the spins that a hybrid or a second code had found in a first pass, by close d orbitals, or by the next charge's new spin. That gave a lower state, in the first supercell by 0.17 eV at +3 (from 0 to 2 μB).", "Only the nearest neighbours are listed, so longer bonds may be left out.", "Every value leaves out spin–orbit coupling, which in r²SCAN hardly changes the host's gap.", "The host was relaxed with its symmetry kept. On a coarser k-mesh that both codes took, VASP's gap with the supercell's PAW files differs from our DFT code's in HSE06 by +0.000 eV (+0.0%), and in DD-RSH-CAM by −0.006 eV (−0.1%).", "DD-RSH-CAM's share of exact exchange comes from the electronic permittivity in r²SCAN, and wasn't made self-consistent. Fitted to the screening in the random-phase approximation on r²SCAN's bands, its inverse range is 1.55 Å⁻¹.", "The search can still miss a lower structure. In 91 settled defects of a random sample, twelve further random starting structures at each charge that they held lowered the least energy at some Fermi level by over 0.1 eV in 11, in r²SCAN's first supercell. The median of those falls was 0.4 eV (17% of the gap), and the largest 1.9 eV. Counting unstable charges too, 27 of 424 states fell by over 0.1 eV. This record's values include no such further random structures.", "To scale any error here, 0.1 eV is 1% of this crystal's gap in HSE06. The tests and other runs of ours that the methods' notes cite mostly used earlier builds of the programs."], "on r²SCAN": ["Aligned by the mean electrostatic potential, HSE06's valence-band top lies 0.89 eV below r²SCAN's, and its conduction-band bottom 0.10 eV above r²SCAN's, whose gap is 8.57 eV with the supercell's settings. Unless it is said below, a deep level stays put while those edges move, so its depth changes by that edge's shift.", "With r²SCAN, VASP also relaxed the states that are stable or nearly so in a larger supercell, of 224 atoms whose images lie 12.5 Å apart, and corrected them likewise. That changed their energies by −0.14 eV at +2, −0.12 eV at +1, −0.13 eV at 0, −0.16 eV at −1, −0.28 eV at −2, −0.24 eV at −2 with the hole trapped and −0.40 eV at −3. The results include those changes, while the structures and the relaxation that follows a capture are the first cell's. Any other charge takes the change of the nearest one that was repeated without a trapped carrier. Counting from the valence-band top, the first cell alone gave (+2/+1) at 0.70 eV; (+1/0) at 1.99 eV; (0/−1) at 3.18 eV; (−1/−3) at 9.20 eV. A still larger cell might move (−1/−3) and the formation energy by up to as much again, either way.", "The level (−1/−3) takes more than one electron at once (negative U), and there the charge −2 lies 0.18 eV higher.", "At a charge of −1, it has 4 O at 2.07 to 2.11 Å, where Be had 4 O at 1.64 Å. At a charge of 0, with one unpaired electron and 68% of the atoms' spin on one Ag and one O, it has 4 O at 2.01 to 2.05 Å, where Be had 4 O at 1.64 Å. At a charge of +1, it has 5 O at 1.97 to 2.04 Å, where Be had 4 O at 1.64 Å. At a charge of −3, it has 4 O at 2.14 to 2.39 Å and 3 Be at 2.19 to 2.50 Å, where Be had 4 O at 1.64 Å and 1 Be at 2.69 Å, and 2 O atoms have moved 0.8 Å away from the defect's site. At a charge of +2, with one unpaired electron and 62% of the atoms' spin on one O and one Ag, it has 5 O at 1.96 to 2.07 Å, where Be had 4 O at 1.64 Å, and lies 0.3 Å off the site.", "At a charge of 0 the defect can capture an electron from the conduction-band bottom, which frees 6.41 eV. The atoms then move, by 2.0 amu^½ Å in mass-weighted distance, and give 1.08 eV to phonons, so the emission peaks at 5.33 eV. Of that relaxation, 0.43 eV is the correction for the cell's size, mostly for the ions' polarisation beyond it. The motion and its forces are only those within the cell. By the forces that set off that motion, the phonons' mean energy is 97 meV, and so the Huang–Rhys factor is 11. That makes the band 0.76 eV wide at half its height in the cold, and 0.78 eV at 300 K. The two states' parabolas cross 6.5 eV up, which is the classical barrier to capture without light. Any error in HSE06's gap passes into these energies. Stiff modes rule the phonons' mean energy, so the Huang–Rhys factor is a lower bound. This isn't the light of a transition within Ag's own d or f shells, which wasn't calculated. In our tests of an earlier version of this method in GaN, emission peaks were 0.15 to 0.9 eV too low, or 4 to 26% of its gap.", "At a charge of +3 at least one starting structure didn't settle, or moved atoms too far out for this cell, and is left out. Where Ag has a partly filled d or f shell, its levels are less sure, since r²SCAN misplaces such a shell.", "O₂ is taken as no richer than at 1000 K and 1 bar, and all else is at 0 K. With the Fermi level less than 1.61 eV below the conduction-band bottom its energy is below zero, so it would form until it had pushed the Fermi level back.", "The supercell's shape and volume were held, and the strain around this Ag reaches its images, so the formation energies may be too high or too low.", "At a charge of +3, where it isn't stable, the last carriers may be the band's own, which only so small a cell holds near the defect. The size correction reaches 3.1 eV in the first supercell, so the energy at a charge of +3 and −3 is less sure. The level (+2/+1) lies inside r²SCAN's own valence band, and would leave the gap if it moved with that edge to HSE06's. By this method, the last hole at a charge of +2 is bound hardly more deeply, if at all, than one that traps itself in the perfect crystal, which gains 0.62 eV with its self-interaction avoided. So it may belong or pass to the host, and that charge may not be stable. HSE06 often makes so wide a gap too narrow, by a few tenths of an eV or, in the widest, by over 2 eV, so levels may lie further from one edge or both than is given, and one just inside the true gap may be missed. The edges' error also passes into the formation energies of charged states, and of those with a shallow or localised carrier.", "The chemical potentials rest on energies at 0 K in r²SCAN, by our DFT code, of the elements, the host and any competing phases, each relaxed within its symmetry and searched for lower magnetic states in small cells. Those phases were picked from lists of known and predicted crystals by earlier calculations and learned potentials' estimates, so one may have been missed. Unmeasured cells that seem to be only the host with a little of the guest weren't counted."], "on HSE06": ["Our DFT code then relaxed the perfect cell and eleven of the defect's structures in HSE06, on the same lattice. The perfect cell's atoms hardly moved. The valence-band top and the gap of 9.56 eV are HSE06's by our DFT code for the crystal's own cell, whose atoms were relaxed likewise, but on a k-mesh and with its symmetry kept. That hardly changed the gap.", "At each structure's end our DFT code searched for a lower electronic state, with the net spin free. The atoms were held in that search, so it can miss a state that is lower only once they have moved. For the states that count it found none more than 0.03 eV lower.", "With r²SCAN, VASP also relaxed the states that are stable or nearly so in a larger supercell, of 224 atoms whose images lie 12.5 Å apart, and corrected them likewise. That changed their energies by −0.14 eV at +2, −0.12 eV at +1, −0.13 eV at 0, −0.16 eV at −1, −0.28 eV at −2 and −0.40 eV at −3. HSE06 wasn't run in that cell, and its energies at those charges are given the same changes. A still larger cell might move a level by up to as much again, either way. Any other charge takes the change of the nearest one that was repeated without a trapped carrier. Where its own hole is spread and not trapped, that state takes the change of the one without it.", "As the Fermi level rises through the gap, the defect's charge goes from +2 to +1, then 0, then −1, then −3. (+2/+1) lies 0.29 eV above the valence-band top and 9.28 eV below the conduction-band bottom. (+1/0) lies 1.64 eV above the valence-band top and 7.92 eV below the conduction-band bottom. (0/−1) lies 2.84 eV above the valence-band top and 6.73 eV below the conduction-band bottom. (−1/−3) lies 8.98 eV above the valence-band top and 0.58 eV below the conduction-band bottom. It takes more than one electron at once (negative U), and there the charge −2 lies 0.22 eV higher.", "Counting from the valence-band top, the study from r²SCAN's energies, in the same gap, has (+2/+1) at 0.73 eV; (+1/0) at 1.98 eV; (0/−1) at 3.15 eV; (−1/−3) at 9.08 eV.", "At a charge of −1, it has 4 O at 2.06 to 2.10 Å, where Be had 4 O at 1.64 Å. At a charge of 0, with one unpaired electron and 72% of the atoms' spin on one Ag and one O, it has 4 O at 2.00 to 2.05 Å, where Be had 4 O at 1.64 Å. At a charge of +1, it has 5 O at 1.94 to 2.02 Å, where Be had 4 O at 1.64 Å. At a charge of −3, it has 4 O at 2.11 to 2.41 Å and 3 Be at 2.20 to 2.48 Å, where Be had 4 O at 1.64 Å, and 2 O atoms have moved 0.7 to 0.8 Å away from the defect's site. At a charge of +2, with one unpaired electron and 66% of the atoms' spin on one O and one Ag, it has 5 O at 1.95 to 2.07 Å, where Be had 4 O at 1.64 Å, and lies 0.3 Å off the site.", "The defect's own relaxation in HSE06 gained 0.05 eV at +3, 0.03 eV at +2, 0.05 eV at +1, 0.01 eV at 0, 0.01 eV at −1, 0.02 eV at −2 and 0.03 eV at −3.", "At a charge of 0 the defect can capture an electron from the conduction-band bottom, which frees 6.73 eV. The atoms then move, by 2.0 amu^½ Å in mass-weighted distance, and give 1.15 eV to phonons, so the emission peaks at 5.58 eV. Of that relaxation, 0.44 eV is the correction for the cell's size, mostly for the ions' polarisation beyond it. The motion and its forces are only those within the cell. By the forces that set off that motion, the phonons' mean energy is 99 meV, and so the Huang–Rhys factor is 12. That makes the band 0.80 eV wide at half its height in the cold, and 0.81 eV at 300 K. The two states' parabolas cross 6.7 eV up, which is the classical barrier to capture without light. Any error in HSE06's gap passes into these energies. Stiff modes rule the phonons' mean energy, so the Huang–Rhys factor is a lower bound. This isn't the light of a transition within Ag's own d or f shells, which wasn't calculated. This hybrid's light, as it's calculated here, wasn't checked against measurement.", "At a charge of +3 at least one starting structure didn't settle, or moved atoms too far out for this cell, and is left out. Where Ag has a partly filled d or f shell, its levels are less sure, since its starting structures and spins come from semilocal functionals, and a hybrid too can misplace such a shell. That near the valence-band top, and at so high a charge, (+2/+1) may not lie in the gap at all, given the error of the correction for the cell's size.", "In the study in r²SCAN, the last hole at a charge of +2 is bound hardly more deeply, if at all, than one that traps itself in the perfect crystal, which gains 0.62 eV with its self-interaction avoided. So it may belong or pass to the host, and that charge may not be stable. HSE06 often makes so wide a gap too narrow, by a few tenths of an eV or, in the widest, by over 2 eV, so levels may lie further from one edge or both than is given, and one just inside the true gap may be missed.", "The search can miss holes that are trapped on separate anions, and the hybrid was given a further start for them only where its notes say so, on one choice of atoms. So a state with several holes may lie lower than any here, by some tenths of an eV or more, which would move or add levels on the valence band's side."], "on DD-RSH-CAM": ["Our DFT code then relaxed the perfect cell and eleven of the defect's structures in DD-RSH-CAM, on the same lattice. The perfect cell's atoms hardly moved. The valence-band top and the gap of 11.66 eV are DD-RSH-CAM's by our DFT code for the crystal's own cell, whose atoms were relaxed likewise, but on a k-mesh and with its symmetry kept. That narrowed the gap by 0.01 eV. DD-RSH-CAM's share of exact exchange falls from 100% at short range to 34% at long range, which is the inverse of the crystal's electronic permittivity, and is half way between at 0.3 Å.", "At each structure's end our DFT code searched for a lower electronic state, with the net spin free. The atoms were held in that search, so it can miss a state that is lower only once they have moved. For the states that count it found none more than 0.03 eV lower.", "With r²SCAN, VASP also relaxed the states that are stable or nearly so in a larger supercell, of 224 atoms whose images lie 12.5 Å apart, and corrected them likewise. That changed their energies by −0.14 eV at +2, −0.12 eV at +1, −0.13 eV at 0, −0.16 eV at −1, −0.28 eV at −2 and −0.40 eV at −3. DD-RSH-CAM wasn't run in that cell, and its energies at those charges are given the same changes. A still larger cell might move a level by up to as much again, either way. Any other charge takes the change of the nearest one that was repeated without a trapped carrier. Where its own hole is spread and not trapped, that state takes the change of the one without it.", "As the Fermi level rises through the gap, the defect's charge goes from +3 to +2, then +1, then 0, then −1, then −3. (+3/+2) lies 0.50 eV above the valence-band top and 11.16 eV below the conduction-band bottom. (+2/+1) lies 1.55 eV above the valence-band top and 10.11 eV below the conduction-band bottom. (+1/0) lies 2.63 eV above the valence-band top and 9.04 eV below the conduction-band bottom. (0/−1) lies 4.05 eV above the valence-band top and 7.61 eV below the conduction-band bottom. (−1/−3) lies 10.55 eV above the valence-band top and 1.12 eV below the conduction-band bottom. It takes more than one electron at once (negative U), and there the charge −2 lies 0.22 eV higher.", "Counting from the valence-band top, the study from r²SCAN's energies, in HSE06's gap of 9.6 eV, has (+2/+1) at 0.73 eV; (+1/0) at 1.98 eV; (0/−1) at 3.15 eV; (−1/−3) at 9.08 eV. That puts (+2/+1) 8.84 eV, (+1/0) 7.59 eV, (0/−1) 6.41 eV and (−1/−3) 0.48 eV below HSE06's conduction-band bottom.", "At a charge of −1, it has 4 O at 2.07 to 2.10 Å, where Be had 4 O at 1.64 Å. At a charge of 0, with one unpaired electron and 56% of the atoms' spin on one Ag, it has 4 O at 1.98 to 2.04 Å, where Be had 4 O at 1.64 Å. At a charge of +1, it has 5 O at 1.94 to 2.01 Å, where Be had 4 O at 1.64 Å. At a charge of −3, it has 4 O at 2.10 to 2.41 Å and 3 Be at 2.21 to 2.50 Å, where Be had 4 O at 1.64 Å and 1 Be at 2.69 Å, and 2 O atoms have moved 0.7 to 0.8 Å away from the defect's site. At a charge of +2, with one unpaired electron and 80% of the atoms' spin on three O, it has 5 O at 1.95 to 2.06 Å, where Be had 4 O at 1.64 Å.", "The defect's own relaxation in DD-RSH-CAM gained 0.19 eV at +3, 0.11 eV at +2, 0.15 eV at +1, 0.04 eV at 0, 0.01 eV at −1, 0.04 eV at −2 and 0.07 eV at −3.", "At a charge of 0 the defect can capture an electron from the conduction-band bottom, which frees 7.61 eV. The atoms then move, by 1.9 amu^½ Å in mass-weighted distance, and give 1.25 eV to phonons, so the emission peaks at 6.36 eV. Of that relaxation, 0.44 eV is the correction for the cell's size, mostly for the ions' polarisation beyond it. The motion and its forces are only those within the cell. By the forces that set off that motion, the phonons' mean energy is 101 meV, and so the Huang–Rhys factor is 12. That makes the band 0.84 eV wide at half its height in the cold, and 0.85 eV at 300 K. The two states' parabolas cross 8.1 eV up, which is the classical barrier to capture without light. Any error in DD-RSH-CAM's gap passes into these energies. Stiff modes rule the phonons' mean energy, so the Huang–Rhys factor is a lower bound. This isn't the light of a transition within Ag's own d or f shells, which wasn't calculated. This hybrid's light, as it's calculated here, wasn't checked against measurement.", "At a charge of +3 at least one starting structure didn't settle, or moved atoms too far out for this cell, and is left out. Where Ag has a partly filled d or f shell, its levels are less sure, since its starting structures and spins come from semilocal functionals, and a hybrid too can misplace such a shell.", "In the study in r²SCAN, the last hole at a charge of +3 and +2 is bound hardly more deeply, if at all, than one that traps itself in the perfect crystal, which gains 0.62 eV with its self-interaction avoided. So it may belong or pass to the host, and those charges may not be stable. In our tests on oxides of Zn, Cd or main-group metals, DD-RSH-CAM's gap was usually wider than the measured one, in nine of them by 0.7 eV on average. So this gap may be too wide, and levels may lie nearer one edge or both than is given.", "The search can miss holes that are trapped on separate anions, and the hybrid was given a further start for them only where its notes say so, on one choice of atoms. So a state with several holes may lie lower than any here, by some tenths of an eV or more, which would move or add levels on the valence band's side."]}, "run_times": ["HSE06 single point, with a search for lower states, in our DFT code, 2 runs (104 atoms): 61 to 123 s each on 8 vCPUs (AMD EPYC).", "HSE06 relaxation, with a search for lower states, in our DFT code, 12 runs (104 atoms): 61 to 3,027 s each on 8 vCPUs (AMD EPYC, Intel Xeon).", "HSE06 band edges of the host in our DFT code, 2 runs (4 atoms): 5 to 6 s each on 16 vCPUs (AMD EPYC).", "HSE06 relaxation of the host's own cell in our DFT code (4 atoms): 7 s on 8 vCPUs (AMD EPYC).", "DD-RSH-CAM single point, with a search for lower states, in our DFT code, 2 runs (104 atoms): 98 to 230 s each on 8 vCPUs (AMD EPYC).", "DD-RSH-CAM relaxation, with a search for lower states, in our DFT code, 12 runs (104 atoms): 119 to 3,218 s each on 8 vCPUs (AMD EPYC, Intel Xeon).", "DD-RSH-CAM band edges of the host in our DFT code (4 atoms): 6 s on 16 vCPUs (AMD EPYC).", "DD-RSH-CAM relaxation of the host's own cell in our DFT code (4 atoms): 14 s on 8 vCPUs (AMD EPYC).", "DD-RSH-CAM band edges of the host in our DFT code (4 atoms): 28 s on 8 vCPUs (Intel Xeon).", "HSE06 single point of a reference in our DFT code, 2 runs (1 to 2 atoms): 10 to 16 s each on 8 vCPUs (AMD EPYC).", "r²SCAN single point, with a search for lower states, in our DFT code, 6 runs (104 atoms): 27 to 155 s each on 8 vCPUs (AMD EPYC, Intel Xeon).", "r²SCAN single point of a reference in our DFT code, 2 runs (1 to 2 atoms): 3 to 4 s each on 8 vCPUs (AMD EPYC).", "G₀W₀ of the host in our DFT code (4 atoms): 12 s on 16 vCPUs (Intel Xeon).", "G₀W₀ of a doped supercell in our DFT code, 3 runs (104 atoms): 88 to 113 s each on 16 vCPUs (Intel Xeon)."]}